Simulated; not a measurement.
{"step": "MoBr4* → MoBr3* + Br*", "covered_by": "Br*, 10 in the cell, or 7.4 a nm²", "face": "Mo₃Si(110)", "about": "Part of a network of reactions for the thermal atomic layer deposition of Mo3Si on itself. The slab was cut from the crystal at rev-vdW-DF2's lattice (a = 4.891 Å), and is 6.7 Å thick, with its lowest 44% of atoms held and Si outermost. In rev-vdW-DF2 it had the lowest surface energy of 15 endings of 5 low-index faces that aren't polar, each in its smallest cell, at chemical potentials midway between those of the film's equilibria with its two neighbouring solids. In rev-vdW-DF2's tests of this slab with Cl, CO and an adatom, a finer k-mesh than the energies' moved an energy of adsorption by up to 0.008 eV (0.5%), a wider cell (where the site was the same) by 0.005 eV (0.3%), and more held layers by 0.05 eV (3.1%), where the percentages are of those energies' mean size.", "method": "Plane-wave PAW DFT in our DFT code. rev-vdW-DF2 made the structures and vibrations, from starts that learned potentials proposed, and r²SCAN+rVV10, optB88-vdW and RPBE are single points on those structures. optB88-vdW is close kin to rev-vdW-DF2, so their agreement shows little. RPBE has no dispersion, so it binds large fragments too weakly, to the slab and to each other. A star marks what is adsorbed. Energies are electronic, with no zero-point energy unless they say so. PET-MAD ran with D3 dispersion. The slab is Mo48Si24, with its lowest 32 atoms held, in a cell of 1.35 nm² by 22.5 Å, with a dipole correction. Its k-mesh is 2×2 shifted for structures and 3×3 shifted for energies, which are extrapolated from a Gaussian smearing of 0.2 eV. Each energy had a search for lower electronic states. rev-vdW-DF2's also tested for a magnet, and the other methods have spin only where it found one. In a bond or a structure the slab's atoms are marked (s) and the layer's (l), and z is from the slab's highest atom under the layer alone. Atoms count as bonded within 1.22 times the sum of their covalent radii plus 0.1 Å, and hollows of different stacking aren't told apart. Wavenumbers are with the slab held still, so by the reduced mass the stretch of a bond to one of its atoms is too low, by up to about half where that atom is much the lighter. The layer is held still too, so the stretch of a heavy atom's bond to one of its light atoms can be several times too low. The layer's copies are spectators, and whatever the equation names is added to them. Every structure has that same count, which stay whole on the slab but are arranged anew, and its energy is taken against the layer alone, as its own search arranged it, which needn't be the lowest way. What is added can squeeze the spectators into the rest of a small cell, which can cost more than on a wide face at this coverage. Only a metal atom that is added, bare or in a complex, may bond to spectators, and not if one of its ligands is their like. Any other bond to one counts as another species, and so as another step. Whether such a layer would form, or last at a process's temperature, isn't tested here. Each reactant and product is at its lowest found, in a cell of its own with the whole layer. But MoBr4* was sought by landing the free molecule, so a lower form may lie behind a barrier. A path may pass through such a form, and the values still count from the given one.", "the_layer_alone_in_rev-vdW-DF2": {"copies_by_their_bonds": {"Br to 1 Mo and 1 Si": 6, "Br to 1 Mo": 2, "Br to 1 Si": 2}}, "search": "The learned potential PET-MAD began 18 scans and 40 guesses with the bonds half made, tried tops in 64 further arrangements of the spectators, and refined the lowest. A further search put DFT's top on the clean face among the spectators. DFT tried only the lowest few paths, and a lower one may exist. Moves between sites, of the spectators too, are taken to be faster than the step.", "known_errors": ["Against 15 barriers of small molecules on Ru, Rh, Ir and NiAl, derived from measurements (three are those of functionals that match molecular beams, one of them RPBE), the mean absolute error was 0.41 eV (46% of the mean size) in rev-vdW-DF2, 0.50 (55%) in r²SCAN+rVV10, 0.35 (39%) in optB88-vdW and 0.16 (18%) in RPBE. On average rev-vdW-DF2 put the 7 from the gas 0.56 eV (77%) too low, the 5 splittings on the surface 0.29 eV (31%) too low and the 3 recombinations 0.28 eV (22%) too high. In rev-vdW-DF2, 29 differences between them of over 0.2 eV (0.87 on average) were 58% off, and 86% had the right sign. So rev-vdW-DF2 missed our pass mark (0.2 eV and 25%, with differences under 50% off and 85% right in sign). RPBE met it. Trends between faces are barely tested. No measured case had a halogen, a precursor or a large ligand, or was on Mo or a silicide.", "In all 26 whole reactions that were checked against tabulated enthalpies (of metal halides, carbonyls and RuO₄), all four methods put the way from the gaseous precursor to the film too far uphill, by a mean 1.6 to 1.9 eV a molecule (47% to 57% of the mean size). Their spread doesn't show this error, and how it's shared among the steps is unknown.", "That check is of clean faces. Among spectators only two values were checked, water's binding among O on Ru and CO's barrier to burning among O on Rh (with 0.44 of a layer, against the measured 0.5), and the mean absolute error was 0.18 eV (20% of the mean size) in rev-vdW-DF2, 0.33 (37%) in r²SCAN+rVV10, 0.18 (21%) in optB88-vdW and 0.27 (30%) in RPBE. These are too few for a pass.", "A lower arrangement may exist. A fragment that is no step's reactant has seldom had such a start.", "Of 161 random states and tops on covered faces, a search twice as long from another seed found one lower by over 0.1 eV for 29 (18%), by 1.12 eV at most, and only a higher one for 25. It found one for 1 of the 2 that had none.", "In 14 random cases with no spin in the narrower cells, VASP's r²SCAN+rVV10 gave the saddles' heights over their two ends within 0.008 eV of this program's on average (1.0% of their mean size), and 0.04 eV at worst."], "outcome": "The top is a saddle that was converged on DFT's forces, with a negative curvature along its mode. DFT relaxations from its two sides gave the structures before and after it. Those could stop at 0.05 eV/Å, so either may be a shelf and no true minimum.", "top_above_the_reactants_eV": {"covered": {"rev-vdW-DF2": 1.92, "r²SCAN+rVV10": 2.45, "optB88-vdW": 2.49, "RPBE": 4.69, "range": "2.77 eV, 96% of their mean size (0.57 eV without RPBE)"}, "clean": {"rev-vdW-DF2": 0.17, "r²SCAN+rVV10": 0.17, "optB88-vdW": 0.23, "RPBE": 0.31}}, "top_above_the_free_molecule_eV": {"covered": {"rev-vdW-DF2": 1.48, "r²SCAN+rVV10": 1.94, "optB88-vdW": 1.88, "RPBE": 4.95, "range": "3.47 eV, 135% of their mean size (0.46 eV without RPBE)", "signs": "agree"}, "clean": {"rev-vdW-DF2": -3.44, "r²SCAN+rVV10": -3.16, "optB88-vdW": -3.29, "RPBE": -1.42}}, "rise_of_the_top_from_the_clean_face_eV": {"rev-vdW-DF2": 4.92, "r²SCAN+rVV10": 5.1, "optB88-vdW": 5.17, "RPBE": 6.37, "range": "1.45 eV, 27% of their mean size (0.25 eV without RPBE)", "signs": "agree"}, "rates": {"about": "By transition-state theory, at kT/h over the highest in free energy of the top and the two sides, with no tunnelling, diffusion or count of equivalent paths. Where two fragments meet, a constant is per site, and is to be multiplied by both coverages. The adsorbate's atoms vibrate harmonically on a rigid slab, with imaginary modes and those under 50 cm⁻¹ raised to that, which understates the entropy of what is loosely bound. They leave out the layer's own vibrations and the entropy of its arrangements. The products apart have no energy here, so no rise to them is counted.", "°C": [200, 300, 400], "forward": {"rev-vdW-DF2_zero_point_change_to_the_top_eV": 0.01, "rev-vdW-DF2_prefactor_over_the_top_at_300_°C_per_s": "1.2e+10", "log10_rate_constant_per_s": {"rev-vdW-DF2": [-10.5, -6.9, -4.4], "r²SCAN+rVV10": [-16.1, -11.6, -8.4], "optB88-vdW": [-16.5, -11.9, -8.6], "RPBE": [-40.0, -31.3, -25.2], "range": [29.5, 24.4, 20.8], "range_without_RPBE": [6.0, 5.0, 4.2]}}, "from_the_gas": {"about": "Of an ideal gas that is trapped at every collision, and then either leaves or takes this step, on 15 sites a nm². It assumes a free way to where the path begins, which may be a ready hole in the layer, so the real chance may be orders of magnitude lower.", "collisions_per_site_and_s_at_10_Pa": [4000.0, 3600.0, 3300.0], "log10_chance_per_collision_if_the_way_in_is_free": {"rev-vdW-DF2": [-23.7, -20.8, -18.7], "r²SCAN+rVV10": [-28.6, -24.8, -22.1], "optB88-vdW": [-28.0, -24.3, -21.7], "RPBE": [-60.7, -51.3, -44.7], "range": [37.0, 30.5, 26.0], "range_without_RPBE": [4.9, 4.0, 3.4]}}}, "in_rev-vdW-DF2": {"apart": {"MoBr4*": "it lies clear of the slab", "Br*": "Br to 1 Si"}, "along_the_path": {"before": {"eV_against_the_top_on_the_structures_mesh": -0.63, "parting_Mo1–Br4_Å": 2.7, "bonded": "Mo to 2 Mo and 2 Si; Br to 1 Mo; Br to 1 Mo and 1 Si"}, "top": {"eV_against_the_top_on_the_structures_mesh": 0.0, "parting_Mo1–Br4_Å": 3.41, "bonded": "Mo to 3 Mo and 3 Si; Br to 1 Si; Br to 1 Mo; Br to 1 Mo and 1 Si"}, "after": {"eV_against_the_top_on_the_structures_mesh": -0.09, "parting_Mo1–Br4_Å": 3.78, "bonded": "Mo to 3 Mo and 3 Si; Br to 1 Si; Br to 1 Mo; Br to 2 Mo and 1 Si"}}, "at_the_top": {"bonds_to_the_slab_Å": {"Mo1–Mo(s)": [2.51, 2.95, 3.0], "Mo1–Si(s)": [2.58, 2.62, 2.75], "Br2–Si(s)": [2.71], "Br3–Mo(s)": [2.65], "Br4–Si(s)": [2.32], "Br4–Mo(s)": [2.7]}, "own_bonds_Å": {"Mo1–Br2": 2.63, "Mo1–Br3": 2.54, "Mo1–Br5": 2.53}, "bader_charge_e": -0.86, "bader_charges_e": {"Mo1": 0.79, "Br2": -0.42, "Br3": -0.36, "Br4": -0.47, "Br5": -0.41}, "work_function_eV": {"the_layer_alone": 5.41, "with_it": 5.45}, "wavenumbers_cm-1": "50i 56 77 84 96 98 113 126 143 146 156 176 187 234 249", "to_the_nearest_spectators_Å": ["Br5–Br(l) 3.13", "Br3–Br(l) 3.15", "Br4–Br(l) 3.16"], "structure_Å": "Mo1 0.00 0.00 0.88; Br2 1.78 -1.09 2.48; Br3 -1.41 -1.81 1.97; Br4 2.77 1.86 1.57; Br5 -0.63 1.29 2.96; Mo(s) -0.68 1.29 -1.75; Mo(s) 1.34 -0.11 -1.75; Mo(s) -1.17 -1.60 -0.67; Si(s) 1.30 2.00 -0.22; Si(s) 1.40 -1.96 -0.06; Si(s) -2.50 0.59 -0.13; Mo(s) 3.78 1.17 -0.84; Br(l) -0.10 4.11 1.73; Br(l) -4.46 -2.54 1.73; Br(l) 5.54 3.17 2.33"}}, "notes": ["MoBr4* is bound differently on the clean face (Mo to 3 Mo and 1 Si; Br to 1 Mo (×2); Br to 1 Si (×2)), so the two faces' values are of unlike states.", "In RPBE the reactant lies above the free molecule at this structure, so barriers and rates from that state mean little there."], "doubts": ["Some of these results are doubtful; see the notes after them."], "notes_on_the_results": {"doubts": ["On PET-MAD 58 of 112 starts of MoBr4* on the clean face broke up, so it may split as it lands. Its state is only the lowest that stayed whole."]}, "run_times": ["a search for a fragment's layers with the learned potential PET-MAD (92 atoms): 2,892 s on 16 vCPUs (AMD EPYC).", "anneals by molecular dynamics, and relaxations with a learned potential, and not DFT (82 atoms): 86 s on one shared H100.", "relaxations with a learned potential, and not DFT (82 atoms): 2 s on one shared H100.", "rev-vdW-DF2 relaxation of a slab in our DFT code, 5 runs (82 atoms): 75 to 168 s each on 16 vCPUs (AMD EPYC).", "rev-vdW-DF2 single point on a slab in our DFT code, with a search for lower electronic states, 3 runs (82 to 87 atoms): 25 to 367 s each on 16 vCPUs (AMD EPYC).", "a search for a fragment's poses with the learned potential PET-MAD (77 atoms): 1,375 s on 16 vCPUs (AMD EPYC).", "a search for a step's saddles with the learned potential PET-MAD, 3 runs (77 to 87 atoms): 462 to 1,229 s each on 16 vCPUs (AMD EPYC, Intel Xeon).", "a search for a fragment's poses among spectators with the learned potential PET-MAD (87 atoms): 495 s on 16 vCPUs (Intel Xeon).", "rev-vdW-DF2 search for a saddle and its ends in our DFT code, with the learned potential PET-MAD choosing the steps, 2 runs (87 atoms): 1,179 to 1,606 s each on 16 vCPUs (AMD EPYC, Intel Xeon).", "r²SCAN+rVV10 single point on a slab in our DFT code, with a search for lower electronic states, 2 runs (82 to 87 atoms): 207 to 387 s each on 16 vCPUs (AMD EPYC).", "optB88-vdW single point on a slab in our DFT code, with a search for lower electronic states, 2 runs (82 to 87 atoms): 69 to 122 s each on 16 vCPUs (AMD EPYC, Intel Xeon).", "RPBE single point on a slab in our DFT code, with a search for lower electronic states, 2 runs (82 to 87 atoms): 40 to 42 s each on 16 vCPUs (AMD EPYC).", "rev-vdW-DF2 force constants of an adsorbate by finite differences in our DFT code (87 atoms): 449 s on 16 vCPUs (AMD EPYC)."]}